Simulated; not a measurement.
{"formula": "Zr4N5", "space_group": "C2/m", "property": "Bader charges", "method": {"name": "r²SCAN, with Bader's analysis of the density", "program": "our DFT code", "known_error": "In our tests on over 100 crystals, our DFT code's and VASP's mean charges of an element differed by 0.01 e in the median, and by about 0.3 e at most, in perchlorates, where our DFT code's match a calculation with all the electrons."}, "notes": ["Sites are numbered by element in the order of the structure's list, and are given only where an element's atoms differ by 0.05 e or more.", "A Bader charge is not an oxidation state: in a salt it's usually smaller, and in an alloy it also counts how the atoms share the space.", "Our own script averages the atoms' charges, and gives any maximum of the density on a bond between two like atoms of a non-metal or metalloid to those atoms.", "Electrons between the atoms, as in an electride, count as an atom's unless the density has a maximum there."], "values": {"mean_charges_e": {"Zr": 2.26, "N": -1.81}, "charges_of_unlike_sites_e": {"Zr1": 2.29, "Zr2": 2.23, "N1": -1.89, "N2": -1.85, "N3": -1.73}, "mean_basin_volumes_Å3": {"Zr": 11.2, "N": 14.8}}, "structure": {"cell": {"a": 10.78, "b": 3.224, "c": 8.121, "beta": 122.56}, "sites": [["Zr", "4i", 0.2327, 0, 0.3178], ["Zr", "4i", 0.4151, 0, 0.1161], ["N", "2a", 0, 0, 0], ["N", "4i", 0.1975, 0, 0.8112], ["N", "4i", 0.3757, 0, 0.6233]], "relaxed_in": "r²SCAN", "starting_structure": "a calculated one from the Open Quantum Materials Database"}, "ground_state": {"method": "r²SCAN", "program": "our DFT code", "energy_above_hull_meV_per_atom": 0, "magnetic_order": "none"}, "run_times": {"this_property": ["Our DFT code, r²SCAN single point with Bader charges (9 atoms, 800 k-points): 9 s on 16 vCPUs (AMD EPYC)."]}}